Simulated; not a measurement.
{"formula": "Ba3Mn2ScO9", "space_group": "P6_3/mmc", "property": "relaxed structure and formation energy", "method": {"name": "r²SCAN+U (U = 1.7 eV on Mn)", "program": "dft", "known_error": "On oxides and halides with a U in our tests, it missed measured formation enthalpies by 0.03 eV per atom and volumes by 1% on average. Its competing phases and elements may have used one too. Put on one zero, their energies agreed within 0.13 meV per atom in nine of ten, but about one magnetic run in fifty ended in another state."}, "notes": ["A learned potential took the relaxation's first steps, and DFT finished it. No distortion of lower symmetry was looked for, except any that an order of spins or orbitals brings, so the crystal may be unstable against one.", "The hull is built from a list of measured and predicted phases of these elements, in the same method. Most of those were relaxed by a learned potential and then loosely by DFT, which in a few left the potential's cell as it was.", "The energies of the metals with a U, and of O₂, F₂ and Cl₂, each have a shift that is fitted to measured formation enthalpies.", "The states at the Fermi level are averaged over about 0.1 eV.", "A label such as Ba1 counts that element's sites, in the structure's order.", "The formation energy is relative to bcc Ba, Mn's fitted energy, hcp Sc (ferromagnetic in r²SCAN, unlike the real metal; the moments lower that metal by about 40 meV per Sc atom) and O₂'s fitted energy.", "Our list of phases has no other structure of this formula, so none was compared.", "r²SCAN+U can choose the wrong magnetic order, or give one to a crystal that really has none."], "caution": "Some of these results are doubtful; see the notes after them.", "values": {"formation_energy_eV_per_atom": -2.777, "energy_above_hull_meV_per_atom": 4, "band_gap_eV": 0.0, "states_at_fermi_level_per_eV_per_atom": 0.38, "unenhanced_sommerfeld_coefficient_mJ_per_K2_per_mol_of_atoms": 0.89, "density_g_per_cm3": 5.92, "volume_Å3_per_atom": 13.28, "magnetic_order": "ferromagnetic", "kind_of_order_is_decided_in_this_method": true, "net_moment_μB_per_formula_unit": 7.0, "dimensions_of_bonding": 3, "is_polar": false, "nearest_neighbours_Å": {"Mn–O": 1.88, "Sc–O": 2.1, "Ba–O": 2.87}, "neighbours": {"Ba1": "12 O at 2.88 Å [BaO₁₂ anticuboctahedron]", "Ba2": "12 O (6 at 2.87, 3 at 2.89 and 3 at 2.94 Å) [BaO₁₂ cuboctahedron]", "Mn": "6 O (3 at 1.88 and 3 at 1.93 Å) [MnO₆ octahedron, angles 80 to 94°]", "Sc": "6 O at 2.10 Å [ScO₆ octahedron]", "O1": "2 Mn at 1.93 Å (84° apart) and 4 Ba (2 at 2.88 and 2 at 2.89 Å)", "O2": "1 Mn at 1.88 Å, 1 Sc at 2.10 Å (Mn–O–Sc 178°) and 4 Ba (2 at 2.87, 1 at 2.88 and 1 at 2.94 Å)"}, "shortest_distances_of_other_pairs_Å": {"Mn–Mn": 2.58, "Ba–Mn": 3.44, "Ba–Sc": 3.49, "Mn–Sc": 3.98, "Ba–Ba": 3.98}, "lowest_mixture_of_other_formulas": [{"formula": "Ba4Mn3ScO12", "space_group": "R-3m", "share_of_atoms": 0.889, "formation_energy_eV_per_atom": -2.724, "structure_is_by_analogy": true}, {"formula": "BaSc2O4", "space_group": "C2/c", "share_of_atoms": 0.078, "formation_energy_eV_per_atom": -3.687, "structure_is_from": "the Materials Project"}, {"formula": "BaO2", "space_group": "I4/mmm", "share_of_atoms": 0.033, "formation_energy_eV_per_atom": -2.186, "structure_is_from": "the Materials Project"}], "energy_above_that_mixture_meV_per_atom": 4}, "structure": {"cell": {"a": 5.737, "c": 13.977}, "sites": [["Ba", "2b", 0, 0, 0.25], ["Ba", "4f", "1/3", "2/3", 0.0921], ["Mn", "4f", "1/3", "2/3", 0.6575], ["Sc", "2a", 0, 0, 0], ["O", "6h", 0.5218, 0.0436, 0.25], ["O", "12k", 0.1738, 0.3476, 0.5853]], "relaxed_in": "r²SCAN+U (U = 1.7 eV on Mn)", "before_relaxation": {"source": "a guess, made by putting other elements into another crystal's structure, and relaxing or resizing it with learned potentials", "space_group": "P6_3/mmc", "cell": {"a": 5.712, "c": 13.923}, "sites": [["Ba", "2b", 0, 0, 0.25], ["Ba", "4f", "1/3", "2/3", 0.0939], ["Mn", "4f", "1/3", "2/3", 0.6564], ["Sc", "2a", 0, 0, 0], ["O", "6h", 0.5224, 0.0448, 0.25], ["O", "12k", 0.1746, 0.3492, 0.5858]]}}, "notes_on_the_results": {"notes": ["Through its 12 O, Ba1 shares faces with 6 Ba, 6 Mn and 2 Sc, and corners with 12 Ba. Through its 12 O, Ba2 shares faces with 7 Ba, 4 Mn and 3 Sc, and corners with 9 Ba and 3 Mn. Through its 6 O, Mn shares faces with 7 Ba and 1 Mn, and corners with 3 Ba and 3 Sc. Through its 6 O, Sc shares faces with 8 Ba, and corners with 6 Mn.", "The relaxed crystal is itself among the listed phases, one built by analogy with a form of Ba₃ErMn₂O₉.", "Occupations of the d shells' natural orbitals, out of 1 for each spin, with U = 1.7 eV on Mn: Mn, majority 0.99 × 3, 0.47 × 2 and minority 0.33 × 2, 0.15, 0.14 × 2.", "The electrons with a U may settle in several states, and this is the lowest that a search found in this cell.", "Its Fermi level lies about 0.4 eV below a gap of about 2.6 eV, with 2 holes between them for every 30 atoms.", "The crystal comes out as a metal with its U, which suits insulators: a U favours moments, and an order of charges or orbitals that would open a gap can be missed."]}, "run_times": {"relaxation_and_ground_state": ["The learned potential PET-OMat, first guess at the structure, which DFT may not use (30 atoms): 7 s on 4 vCPUs (Intel Xeon).", "r²SCAN+U single point, 13 runs (30 atoms): from 23 s (108 k-points, light settings) to 2.0 min (32 k-points, spin-polarised) on 4 vCPUs (AMD EPYC), summing to 13 min.", "r²SCAN+U single point, 25 runs (spin-polarised): from 12 s (30 atoms, 75 k-points, light settings) to 6.5 min (120 atoms, 48 k-points, light settings) on 16 vCPUs (AMD EPYC), summing to 27 min.", "r²SCAN+U search for the lowest filling of the orbitals, 2 runs (30 atoms, spin-polarised, light settings): 20 s (9 k-points) and 34 s (18 k-points) on 4 vCPUs (AMD EPYC).", "r²SCAN+U relaxation, 3 runs (spin-polarised): from 35 s (30 atoms, 147 k-points, 5 steps) to 2.4 min (60 atoms, 48 k-points, 7 steps) on 16 vCPUs (AMD EPYC), summing to 5.3 min.", "r²SCAN+U single point with band energies, 2 runs (30 atoms, 400 k-points, spin-polarised): 54 s (bands at 16 k-points) and 72 s (bands at 71 k-points) on 16 vCPUs (AMD EPYC).", "Together these used 10 vCPU-hours."]}}